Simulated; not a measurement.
{"material": "amorphous La₈₂Al₁₈ oxynitride with 22% N", "family": "amorphous high-κ oxides", "design": {"base": "La", "second": "Al", "second_percent": 18, "third": null, "third_percent": 0, "fourth": null, "fourth_percent": 0, "nitrogen": 22}, "nominal_atomic_percent": {"Al": 7.66, "La": 34.87, "N": 12.64, "O": 44.83}, "method": "One cell of this glass, which learned potentials quenched from the melt and DFT then relaxed. One cell's values scatter about the glass's. Springs kept the hot anions from pairing. So fast a quench leaves more disorder than a real glass has, and the composition may really crystallise or unmix. VASP then calculated the cells in r²SCAN+rVV10 at one k-point, without spin. A cell counts as relaxed if no force is over 0.15 eV/Å. A learned potential proposes how the ions follow a strain or a field, and directions in which it slides are pinned. That can leave one cell's modulus a fifth too high. The moduli are Voigt's averages, an upper bound. Neighbours are counted within 1.32 times the cation's usual distance to its three nearest anions, and their means are over the cations. The mean bond length averages each kind of bond's median. The formation energy is from the elements' crystals and molecules, whose runs had their own cutoff and k-meshes, with no correction. The electrons' responses are plain r²SCAN's. The spectrum is of independent electrons on a finer mesh, with the empty bands raised by HSE06's shift. Tauc's line is fitted where α is 30,000 to 200,000 per cm, and no gap is given where it ends well below the cells' lowest transitions. The index is at 633 nm, from ε∞ in a finite field, with that spectrum's dispersion.", "check_against_measurements": {"summary": "Against measurements on dense films and bulk glasses of oxides and oxynitrides, this method's mean error, and its root-mean-square error in a change, were: density 1% low and 5% (45 cases); Young's modulus 18% low and 21% (29 cases); index 1% high and 3% (34 cases); dielectric constant κ 3% low and 37% (76 cases); Tauc gap 13% low and 23% (31 cases, and 1 with no value). Over amorphous materials of all sorts, they were 1% high and 2% for 50 bond lengths, and 1% high and 13% for 53 coordination numbers. No formation energy or thermal conductivity was compared.", "properties": {"density": {"bar": "met", "least_change_taken_as_resolved": "12%"}, "Young's modulus": {"bar": "missed, with an error in a change of 21% (23% among films), against a bar of 11% and 64% for predicting no change", "least_change_taken_as_resolved": "26%"}, "refractive index": {"bar": "missed, with an error in a change of 4.1% among films, against a bar of 3.5% and 19% for predicting no change", "least_change_taken_as_resolved": "7%"}, "dielectric constant κ": {"bar": "missed, with an error in a change of 37% (45% among films), against a bar of 15% and 90% for predicting no change", "least_change_taken_as_resolved": "57%"}, "Tauc gap": {"bar": "missed, with an error in a change of 23%, against a bar of 9% and 39% for predicting no change", "least_change_taken_as_resolved": "26%"}, "mean bond length": {"bar": "missed, with an error in a change of 2.7% among films, against a bar of 2% and 22% for predicting no change", "least_change_taken_as_resolved": "4%"}, "mean coordination number": {"bar": "missed, with an error in a change of 13% (15% among films), against a bar of 10% and 69% for predicting no change", "least_change_taken_as_resolved": "17%"}}}, "known_limit": "In the comparison with measurements, five of nine films with much La or Zr had a calculated κ of 1.6 to 1.8 times the measured one, though two of LaLuO₃ had a third too little. So a rise in κ that comes from adding either may not be real.", "atoms_in_the_cell": {"Al": 8, "La": 35, "N": 13, "O": 45}, "density_g_per_cm3": 5.778, "youngs_modulus_gpa": 80.476, "mean_coordination": 5.605, "mean_bond_length_angstrom": 2.388, "formation_energy_ev_per_atom": -3.068, "bulk_modulus_gpa": 78.767, "shear_modulus_gpa": 30.26, "failures": [], "structure_from_the_learned_potential": {"cubic_cell_side_angstrom": 11.994, "positions_angstrom": {"Al": [[0.613, 4.957, 5.172], [3.146, 0.699, 11.538], [2.715, 1.926, 5.299], [3.089, 6.088, 9.558], [11.535, 7.024, 3.279], [8.695, 6.746, 2.012], [6.855, 4.344, 1.849], [1.425, 8.599, 8.984]], "La": [[4.265, 10.874, 5.112], [4.902, 3.812, 6.451], [2.104, 8.358, 2.489], [10.641, 10.046, 8.148], [0.681, 10.278, 5.157], [10.63, 9.755, 1.929], [4.433, 9.359, 10.282], [8.156, 2.679, 7.892], [7.944, 0.008, 10.871], [9.038, 4.696, 10.826], [11.382, 1.992, 5.371], [6.906, 10.043, 7.826], [6.804, 10.264, 2.181], [0.514, 10.836, 11.494], [8.015, 0.054, 5.256], [8.649, 4.533, 4.643], [1.79, 3.849, 7.883], [2.76, 7.372, 6.544], [1.563, 0.792, 2.382], [5.359, 3.881, 10.247], [5.568, 7.192, 4.096], [8.958, 8.478, 4.813], [8.318, 8.366, 10.899], [1.528, 0.041, 8.034], [7.246, 6.377, 8.003], [5.428, 1.613, 2.324], [9.224, 1.181, 1.959], [3.176, 4.669, 3.239], [5.377, 6.602, 0.631], [11.681, 7.138, 11.219], [4.795, 0.686, 8.628], [11.047, 1.926, 10.364], [1.826, 3.595, 11.404], [11.609, 4.141, 2.125], [10.733, 5.983, 7.705]], "N": [[11.394, 3.885, 11.832], [3.086, 7.782, 8.854], [7.188, 5.944, 2.721], [1.498, 3.332, 5.353], [3.891, 4.896, 8.346], [7.175, 0.232, 1.1], [9.113, 6.711, 9.437], [11.214, 8.623, 4.123], [0.968, 5.914, 3.649], [1.248, 9.704, 7.465], [4.019, 6.984, 2.398], [0.894, 10.57, 2.02], [2.16, 0.245, 4.783]], "O": [[6.366, 8.225, 9.223], [8.931, 10.093, 6.444], [2.891, 8.977, 4.663], [1.429, 1.117, 11.893], [9.204, 6.569, 0.347], [10.006, 6.087, 3.061], [6.942, 4.614, 0.089], [0.982, 5.859, 6.675], [10.581, 9.159, 11.589], [10.899, 4.447, 5.364], [3.951, 2.055, 10.751], [7.153, 0.388, 7.389], [3.249, 1.828, 7.038], [6.002, 8.828, 0.19], [10.223, 0.271, 0.114], [1.086, 2.218, 9.249], [3.007, 11.429, 10.277], [6.445, 9.287, 4.733], [4.216, 5.848, 5.323], [11.775, 7.85, 8.899], [11.687, 11.651, 9.449], [8.687, 10.2, 9.436], [10.282, 3.859, 8.582], [1.43, 5.426, 9.878], [8.519, 8.498, 2.313], [4.599, 10.708, 7.317], [8.881, 6.636, 6.23], [5.97, 11.091, 9.86], [5.116, 3.981, 1.953], [1.805, 3.506, 1.732], [7.321, 4.549, 9.243], [6.011, 11.975, 3.917], [3.9, 5.669, 11.106], [7.787, 3.048, 2.607], [3.737, 0.46, 1.2], [5.823, 2.623, 8.305], [8.65, 2.042, 10.139], [9.005, 2.151, 5.491], [0.004, 7.55, 1.595], [11.538, 11.939, 6.558], [7.124, 4.42, 6.345], [4.101, 2.577, 4.356], [1.428, 8.85, 10.793], [11.336, 1.957, 3.032], [9.015, 11.178, 3.246]]}}, "structure_relaxed_by_dft": {"cubic_cell_side_angstrom": 11.978, "positions_angstrom": {"Al": [[0.639, 4.968, 5.152], [3.15, 0.686, 11.546], [2.724, 1.935, 5.282], [3.094, 6.093, 9.538], [11.531, 7.014, 3.28], [8.67, 6.72, 2.02], [6.838, 4.315, 1.844], [1.431, 8.576, 8.955]], "La": [[4.235, 10.871, 5.188], [4.894, 3.797, 6.479], [2.088, 8.372, 2.483], [10.638, 10.014, 8.151], [0.64, 10.309, 5.163], [10.59, 9.708, 1.924], [4.423, 9.34, 10.195], [8.128, 2.666, 7.867], [7.97, 11.951, 10.818], [9.009, 4.698, 10.803], [11.391, 2.003, 5.382], [6.876, 10.023, 7.742], [6.737, 10.265, 2.119], [0.497, 10.825, 11.47], [8.01, 0.06, 5.218], [8.65, 4.497, 4.616], [1.773, 3.857, 7.879], [2.74, 7.392, 6.484], [1.543, 0.804, 2.38], [5.357, 3.9, 10.264], [5.643, 7.18, 4.138], [8.954, 8.477, 4.807], [8.288, 8.359, 10.836], [1.544, 0.033, 8.045], [7.23, 6.374, 7.949], [5.412, 1.588, 2.304], [9.229, 1.15, 1.944], [3.199, 4.664, 3.259], [5.418, 6.64, 0.646], [11.667, 7.126, 11.192], [4.789, 0.693, 8.665], [11.033, 1.925, 10.325], [1.831, 3.6, 11.404], [11.597, 4.132, 2.139], [10.714, 5.966, 7.683]], "N": [[11.388, 3.88, 11.836], [3.081, 7.759, 8.781], [7.179, 5.897, 2.731], [1.559, 3.375, 5.315], [3.868, 4.847, 8.375], [7.179, 0.193, 1.075], [9.11, 6.716, 9.394], [11.203, 8.609, 4.123], [1.008, 5.944, 3.645], [1.235, 9.716, 7.47], [4.089, 7.075, 2.434], [0.846, 10.562, 1.991], [2.113, 0.275, 4.776]], "O": [[6.351, 8.196, 9.177], [8.98, 10.109, 6.407], [2.819, 9.051, 4.658], [1.441, 1.117, 11.888], [9.141, 6.569, 0.343], [9.999, 6.094, 3.057], [6.949, 4.588, 0.091], [0.967, 5.868, 6.66], [10.548, 9.154, 11.545], [10.916, 4.442, 5.309], [3.986, 2.051, 10.809], [7.074, 0.388, 7.304], [3.251, 1.825, 7.014], [5.998, 8.851, 0.153], [10.22, 0.251, 0.102], [1.111, 2.224, 9.252], [3.006, 11.414, 10.282], [6.363, 9.208, 5.173], [4.257, 5.849, 5.331], [11.771, 7.834, 8.867], [11.648, 11.67, 9.434], [8.667, 10.18, 9.368], [10.287, 3.814, 8.518], [1.437, 5.444, 9.891], [8.418, 8.46, 2.347], [4.488, 10.689, 7.405], [8.872, 6.611, 6.182], [5.984, 11.076, 9.835], [5.103, 3.94, 1.933], [1.804, 3.51, 1.752], [7.311, 4.565, 9.218], [5.968, 11.856, 3.867], [3.936, 5.759, 11.088], [7.783, 3.015, 2.582], [3.732, 0.399, 1.22], [5.823, 2.628, 8.332], [8.617, 2.038, 10.126], [9.008, 2.143, 5.473], [11.97, 7.516, 1.582], [11.525, 11.972, 6.565], [7.123, 4.383, 6.315], [4.132, 2.546, 4.349], [1.454, 8.826, 10.763], [11.316, 1.925, 3.041], [8.995, 11.12, 3.242]]}}, "run_times": ["melt and quench on the learned potential PET-MAD-S 1.6 (with VASP's single points, to correct its pressure), 6 runs (99 to 101 atoms): 5,460 to 7,966 s each on 4 vCPUs (AMD EPYC).", "r²SCAN+rVV10 relaxation in VASP, 6 runs (99 to 101 atoms): 488 to 1,892 s each on 16 vCPUs (AMD EPYC, Intel Xeon).", "r²SCAN response to a field in VASP, 4 runs (99 to 101 atoms): 3,264 to 10,540 s each on 16 vCPUs (AMD EPYC).", "r²SCAN response to a field in VASP (again, by damped steps, as the Born charges had missed their sum rule) (101 atoms): 3,063 s on 16 vCPUs (Intel Xeon).", "r²SCAN+rVV10 force constants in VASP, 4 runs (99 to 101 atoms): 1,080 to 3,743 s each on 16 vCPUs (AMD EPYC, Intel Xeon).", "r²SCAN+rVV10 elastic constants in VASP, 6 runs (99 to 101 atoms): 2,019 to 7,042 s each on 16 vCPUs (AMD EPYC).", "HSE06 levels in VASP, 4 runs (99 to 101 atoms): 434 to 574 s each on 16 vCPUs (AMD EPYC, Intel Xeon).", "r²SCAN optical spectrum in VASP, 4 runs (99 to 101 atoms): 1,564 to 2,718 s each on 16 vCPUs (AMD EPYC)."]}